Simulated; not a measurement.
{"film": "amorphous In–Sn–Zn oxide (In:Sn:Zn = 3:1:2)", "defect": "an oxygen vacancy", "series": "Oxygen vacancies in amorphous In–Sn–Zn oxide (In:Sn:Zn = 3:1:2), from site to site", "method": "Plane-wave PAW DFT in our DFT code, at the one k-point (¼, ¼, ¼) and at the film's own fixed lattice. r²SCAN found the structures, with the middle of a smooth cutoff at 330 eV in the searches and then at 540 eV. HSE06, DD-PBE0 and HISS are single points at those structures, at 510 eV. DD-PBE0 has 1/ε∞ = 0.251 of exact exchange, by the film's calculated ε∞, and HISS is a double range-separated hybrid. An even number of electrons was relaxed without spin, and then tested for a lower magnetic state in r²SCAN, but in the hybrids only at saddles with a narrow gap. \"HSE06, relaxed\" is no single point, but has each structure converged again in HSE06. At each charge DFT relaxed starting structures about the site, and for a full shell that stayed there a learned potential proposed more. The lowest form at the site was taken, which needn't be the lowest in the cell. Where hops were searched, it then settled, step by step, into any lower minimum that it reaches with its electrons kept, either over less than 0.2 eV or, if that minimum is no hop away, by a way no higher than its lowest hop. Values are for the settled form unless they say otherwise. A vacancy lies at that O site of the perfect film which is left over when all O are matched to those by the least movement, so it can move while trapped electrons stay on some of the same metals. An ionised one often settles at another site, and its main level then includes that move. Annealing, which wasn't done, would let an ionised one find lower sites and the glass close up further about it, and so raise its levels. Where no other start held two electrons, some moved metals or an O by 1 to 3 Å to make room for them, and how fast such a form arises is unknown. A formation energy has the Fermi level at the conduction edge, counts O from ½O₂ and H from ½H₂ at rest, and has Kumagai and Oba's correction for a charge's images. A level (q/q′) is the Fermi level at which those charges tie. Levels are counted from the same method's conduction edge in the perfect cell, with its atoms at rest, so a negative one is in the gap and a positive one in the band. That edge is at Γ, from a 2×2×2 mesh. Electrons that spread over more than a quarter of the atoms are the band's, and give no value. Atoms' shares and charges, lengths and harmonic wavenumbers are r²SCAN's. A free energy adds the ideal gas and three modes for each atom that comes or goes, and no other change in the film's vibrations or edges. To see whether the glass itself had relaxed, each full shell's form was undone, with any missing O put back in the best of up to 25 holes. A form one hop away wasn't, and may include such a gain. It's the end of one of the lowest few hops, and others may end lower. A metal counts as bonded to O and to H within 2.65 and 2.45 Å for In, 2.6 and 2.35 Å for Sn and 2.5 and 2.25 Å for Zn. A bond to O is broken or made if it passes that by 0.15 Å on both sides. Coordinates are in Å from the O, the vacant site, the H or the middle of two H.", "film's_making": "The film is modelled by 6 cubic and periodic cells of 145 atoms, with no surface and no hydrogen of their own. They're fully oxidised (In at +3, Sn at +4, Zn at +2), so no cation dopes them, and they have no carriers. A learned potential cooled each from a melt, at 30 K/ps from 1,900 to 700 K, at no pressure. Its cations began mixed at random, and cells so small can't show whether they would separate. r²SCAN relaxed the cells to zero pressure, though a cube keeps a shear stress, mostly of 1 to 2 GPa, and aged them: it put a vacancy (neutral, and +2) or a proton at each O, or a hydride beside each metal atom, relaxed, undid that and relaxed again, and kept forms that were over 0.04 eV lower with no O–O or metal–metal bond. A wider search can still find lower ones. A sputtered or ALD film isn't made so, and its structure may differ.", "known_errors": "A random sample of defects was repeated, across some tens of amorphous oxides of In or Sn with various other cations. At the same structures, 34 r²SCAN levels differed in VASP by 0.03 eV, and 70 formation energies by 0.05 (root mean squares; 2 and 4% of the gap). From each method's conduction edge, 136 levels lay on average 0.53 eV higher in r²SCAN than in the RPA with G₀W₀'s edge, and 0.38 higher in HSE06 (20 and 14% of G₀W₀'s gap). DD-PBE0's and HISS's differed from the RPA's by 2 and 4% of it (root mean squares), though their gaps are 19 and 23% wider. None of those was a one-electron level, or that of a hydroxyl's own search. The following tests are of the same methods in amorphous In–Ga–Zn oxides, and not in this film. At 34 sites r²SCAN's search was repeated with twice the effort and another seed. Of their 60 forms, 49 kept their energy within 0.05 eV. Seven came out lower, by up to 0.4 eV (about 30% of r²SCAN's gap), and four higher, by up to 0.75. Forms in five compositions were relaxed again in cells eight times as large, in r²SCAN at the lower cutoff and with no new search. Some bare vacancies then gave their electrons to the band, and fell by 0.4 to 1.5 eV (30% of r²SCAN's gap or more), so the small cell can hold forms that a film wouldn't. They were all three neutral ones whose filled level lay within 0.3 eV of the conduction edge, three of 13 from there to 0.7, and seven of nine at +1 within 0.6, but none of 13 deeper forms. With electrons kept at the defect, 39 levels moved by 0.05 eV (root mean square; 4% of that gap), and 81 formation energies by 0.06, but 20 others, in which more than five atoms move over 0.5 Å, by 0.18 (15%). Where the ionised vacancy barely stays at its site, how far it settles depends on the search. ", "lab_check": "Nothing that this method gives for defects in this film has been checked against measurements. Against six measured amorphous oxides with Sn or Mg, HSE06's gaps were on average 31% too narrow, and HISS's and DD-PBE0's 12 and 15% off (root mean squares). What follows is of the same method in oxides of In, Ga and Zn alone. We found no measured thermodynamic level or formation energy of this defect in an amorphous film, so those and their trends with composition are unchecked. In crystalline ZnO, each method makes the vacancy deep, with no stable +1 charge, as is observed. Its filled level's depth there was 32% (1.0 eV) less than its absorption peak's energy in HSE06, which misses our bar of 0.8 eV, and 9 to 11% less in DD-PBE0 and HISS. With no bar set, 53 neutral vacancies' filled levels in amorphous InGaZnO₄ were compared with the mean optical depths of states in two sorts of transistor, which were put down to vacancies only by comparison with DFT. On average HSE06's were 17 and 31% too shallow, DD-PBE0's 36 and 13% too deep, and HISS's within 15%. HSE06's gap of amorphous InGaZnO₄ is 21% under measured ones, and DD-PBE0's and HISS's are 8 to 9% over.", "cell": {"atoms": "In30 Sn10 Zn20 O85", "side_Å": 12.25, "film's_density_g/cm³": 6.55}, "site": "cell 4, site 125 (InSnZn2), an O that was chosen at random, apart from its cell's others", "that_O_in_the_perfect_film": {"its_metals_(and_how_many_O_each_has)": "Zn at 1.99 Å (4 O), Zn at 2.06 Å (4 O), Sn at 2.09 Å (6 O), In at 2.18 Å (6 O)", "Bader_charge_e": -1.28, "electron's_potential_energy_over_the_mean_at_O_eV": -0.46, "atoms_within_3.5_Å_xyz": "O 0.00 0.00 0.00; Zn 1.58 1.20 0.10; Zn -0.98 0.45 -1.75; Sn -1.78 0.19 1.09; In 0.24 -2.09 0.59; O -2.64 0.02 -0.76; O -1.38 2.27 1.08; O -1.87 -1.93 1.10; O 0.85 -1.45 2.68; O 0.09 -2.87 -1.36; O 1.70 -0.54 -2.70; O 1.74 1.93 1.94; O 2.34 -2.27 0.27; O 1.03 3.03 -0.74; O -0.91 2.29 -2.30; O -1.38 0.43 3.12"}, "cell's_gap_eV": {"r²SCAN": 1.01, "HSE06": 2.08, "DD-PBE0": 2.78, "HISS": 2.96, "HSE06, relaxed": 2.17}, "calculated_static_permittivity_in_the_correction": 14.7, "charges": [{"charge": "+2", "starting_structures": "30, of which 6 went to another place or bonding", "film's_change": {"furthest_move": "Zn by 1.70 Å", "move_over_0.5_Å": "7 Zn, 5 In and 8 O", "bonds_broken": "6 In–O and 6 Zn–O", "bonds_made": "6 In–O and 5 Zn–O"}, "atoms_within_3.5_Å_xyz": "Sn -2.03 0.24 1.22; In 0.22 -2.26 0.75; O -1.04 1.96 0.92; O -1.82 -1.81 0.99; Zn -1.83 0.71 -2.06; O -2.88 0.15 -0.62; Zn 2.16 2.23 0.28; O 0.14 -2.87 -1.27; O 0.74 -1.46 2.70; O 1.68 -0.49 -2.69; O 2.30 -2.28 0.37; O 1.90 1.67 2.06; O -0.92 2.34 -2.28; Zn 2.06 -2.24 -1.66", "formation_energy_eV": {"r²SCAN": 3.14, "HSE06": 3.25, "DD-PBE0": 3.88, "HISS": 4.33}, "of_which_the_images'_correction_in_r²SCAN_eV": 0.38, "a_lower_form_one_hop_away": {"hop": "the vacancy moves", "barrier_in_r²SCAN_eV": 0.28, "formation_energy_eV": {"r²SCAN": 2.07, "HSE06": 2.04, "DD-PBE0": 2.66, "HISS": 2.9, "HSE06, relaxed": 2.08}}}, {"charge": "+1", "starting_structures": "5, of which 1 gave electrons to the conduction band", "trapped_electrons": {"of_the_highest_filled_level": "Sn with 5 O has 21% (and gains 0.45 e), In with 5 O has 9% (and gains 0.17 e)", "closest_of_those_metals": "Sn–In at 3.10 Å, against 3.08 in the perfect film"}, "film's_change": {"furthest_move": "Zn by 1.71 Å", "move_over_0.5_Å": "3 Zn, 3 O and 3 In", "bonds_broken": "4 In–O, 1 Sn–O and 4 Zn–O", "bonds_made": "4 In–O and 2 Zn–O"}, "trapped_electrons'_Kohn–Sham_level_eV": {"r²SCAN": -0.29, "HSE06": -0.76, "DD-PBE0": -1.42, "HISS": -1.28, "HSE06, relaxed": -0.81}, "formation_energy_eV": {"r²SCAN": 3.5, "HSE06": 3.41, "DD-PBE0": 3.74, "HISS": 4.03, "HSE06, relaxed": 3.45}, "of_which_the_images'_correction_in_r²SCAN_eV": 0.11}, {"charge": "0", "starting_structures": "32", "trapped_electrons": {"of_the_highest_filled_level": "Sn with 4 O has 19% (and gains 0.86 e), In with 5 O has 9% (and gains 0.29 e)", "closest_of_those_metals": "Sn–In at 2.79 Å, against 3.08 in the perfect film"}, "film's_change": {"furthest_move": "Zn by 1.87 Å", "move_over_0.5_Å": "3 Zn and 4 O", "bonds_broken": "1 In–O, 1 Sn–O and 6 Zn–O", "bonds_made": "2 In–O and 5 Zn–O"}, "atoms_within_3.5_Å_xyz": "Sn -1.58 0.15 1.13; In -0.07 -2.16 0.72; Zn -1.36 0.63 -1.92; O -1.27 2.18 1.00; O -2.62 -0.19 -0.78; O 0.02 -2.82 -1.33; O 2.12 -2.30 0.24; O 0.78 -1.45 2.74; O 1.69 1.74 2.08; O 1.70 -0.43 -2.68; Zn 2.26 2.29 0.37; O -0.83 2.37 -2.23; Zn 2.01 -2.21 -1.70", "trapped_electrons'_Kohn–Sham_level_eV": {"r²SCAN": -0.6, "HSE06": -1.24, "DD-PBE0": -1.91, "HISS": -1.83}, "formation_energy_eV": {"r²SCAN": 3.38, "HSE06": 3.13, "DD-PBE0": 3.14, "HISS": 3.44}}], "level_(+2/0)_from_the_conduction_edge_eV": {"r²SCAN": 0.12, "HSE06": -0.06, "DD-PBE0": -0.37, "HISS": -0.44}, "that_level_with_the_lower_forms_one_hop_away_eV": {"r²SCAN": 0.66, "HSE06": 0.55, "DD-PBE0": 0.24, "HISS": 0.27}, "stable_charge_at_the_conduction_edge,_before_any_hop": {"r²SCAN": "+2", "HSE06": "0", "DD-PBE0": "0", "HISS": "0"}, "those_methods_agree_on_it": false, "levels_with_every_charge_at_the_chosen_site_eV": {"(+2/+1)": {"r²SCAN": 0.36, "HSE06": 0.16, "DD-PBE0": -0.14, "HISS": -0.3}, "(+1/0)": {"r²SCAN": -0.12, "HSE06": -0.28, "DD-PBE0": -0.6, "HISS": -0.59}}, "correlation_energy_U_there,_the_second_electron's_level_less_the_first's_eV": {"r²SCAN": -0.48, "HSE06": -0.44, "DD-PBE0": -0.46, "HISS": -0.3}, "notes": ["At charge +2, relaxing in HSE06 led to another structure, with a move of 0.6 Å, so that has no value.", "At charge +2, the film doesn't go back once the defect is undone, but in r²SCAN stays 0.39 eV over where it began.", "At charge +1, in r²SCAN, the highest filled level lies over the conduction edge or within 0.6 eV of it, so in a larger cell the band may take its electrons.", "At charge 0, relaxing in HSE06 led to another structure, with a move of 0.7 Å, so that has no value.", "At charge 0, the film doesn't go back once the defect is undone, but in r²SCAN stays 0.42 eV over where it began.", "In HSE06, DD-PBE0 and HISS, the other charge is the stable one after that hop."], "note_on_the_runs": "A run of rough relaxations has up to four, with the time of all and the steps of the longest.", "run_times": ["rough r²SCAN relaxations of a search, in our DFT code, 51 runs (144 to 145 atoms): 50 to 2,227 s each on 4 vCPUs (AMD EPYC, Intel Xeon).", "relaxations with a learned potential, and not DFT, 2 runs (144 atoms): 5 to 6 s each on one shared H100.", "r²SCAN relaxation and single point, in our DFT code, 6 runs (144 to 145 atoms): 116 to 671 s each on 8 vCPUs (AMD EPYC, Intel Xeon).", "single points in HSE06, DD-PBE0, HISS, with the search for lower states, in our DFT code, 4 runs (144 to 145 atoms): 34 to 132 s each on one H100.", "HSE06 relaxation and single point, in our DFT code, 4 runs (144 to 145 atoms): 20 to 61 s each on one H100.", "the molecule O₂ in each method, in our DFT code (2 atoms): 559 s on 8 vCPUs (Intel Xeon).", "r²SCAN force constants by finite differences, in our DFT code (145 atoms): 257 s on 8 vCPUs (Intel Xeon).", "single points in r²SCAN, HSE06, DD-PBE0, HISS, with the search for lower states, in our DFT code (145 atoms): 108 s on one H100.", "single points in HSE06, with the search for lower states, in our DFT code (145 atoms): 38 s on one H100."]}